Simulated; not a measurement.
{"formula": "ThAsTe", "space_group": "P4/nmm", "property": "plasma frequency and Fermi velocity", "method": {"name": "r²SCAN+rVV10", "program": "The DFT code and BoltzTraP2 26.3.1", "known_error": "In our tests on 28 metals, its plasma frequencies missed the measured ones by 13% in the median and were mostly too high, most of all in the magnets Fe and FeSn, at 1.7 and 2.6 times the measured."}, "notes": ["BoltzTraP2 interpolated the bands from 5456 irreducible k-points. The sums over the Fermi surface are at 300 K, without spin–orbit coupling. The plasma frequency is Drude's, unscreened. All electrons are taken to have one mean free path λ, which isn't calculated. Correlations that make electrons heavier are left out.", "The remaining notes are on the crystal's structure and ground state.", "A real form can lie above another if it is made at high pressure or temperature. DFT can also misrank two forms, as r²SCAN puts rutile above anatase, and hcp Co above bcc."], "structure": {"origin_choice": 2, "cell": {"a": 4.309, "c": 8.829}, "sites": [["Th", "2c", 0.25, 0.25, 0.2415], ["As", "2a", 0.75, 0.25, 0], ["Te", "2c", 0.25, 0.25, 0.6282]], "relaxed_in": "r²SCAN+rVV10", "starting_structure": "a calculated one from the Materials Project"}, "values": {"plasma_frequency_eV": 4.42, "rms_fermi_velocity_1e5_m_per_s": 9.03, "resistivity_times_mean_free_path_1e-16_ohm_m2": 23.6, "lowest_plasma_frequency_eV": 0.83, "highest_plasma_frequency_eV": 5.38, "resistivity_times_mean_free_path_along_best_axis_1e-16_ohm_m2": 16.0, "resistivity_times_mean_free_path_along_worst_axis_1e-16_ohm_m2": 408}, "ground_state": {"method": "r²SCAN+rVV10", "program": "dft", "energy_above_hull_meV_per_atom": 12, "magnetic_order": "none"}, "notes_on_the_results": {"notes": ["The plasma frequency is 5.38 eV in the ab plane and 0.83 along c, with a root mean square of 4.42. On their own k-mesh, these sums have 0.25 states per eV and atom at the Fermi level.", "The resistivity times λ is 16.0 × 10⁻¹⁶ Ω m² in the ab plane and 408 along c, with a harmonic mean of 23.6.", "The remaining notes are on the crystal's structure and ground state.", "The crystal lies 12 meV per atom above another structure of this formula, one built by analogy with a form of UAsTe, in space group I4/mmm."]}, "run_times": {"this_property": ["r²SCAN+rVV10 single point with band energies (6 atoms, 294 k-points, bands at 56 k-points): 15 s on 4 vCPUs (AMD EPYC).", "r²SCAN+rVV10 single point with band energies, 12 runs (6 atoms, 294 k-points): from 9 s (bands at 312 k-points) to 37 s (bands at 1,819 k-points) on 16 vCPUs (AMD EPYC), summing to 4.0 min.", "BoltzTraP2, band interpolation and Boltzmann transport, 5 runs (6 atoms): from 3 s (4 bands, 126 irreducible k-points) to 35 s (4 bands, 2,024 irreducible k-points) on 4 vCPUs (AMD EPYC), summing to 54 s.", "BoltzTraP2, band interpolation and Boltzmann transport (6 atoms, 4 bands, 5,456 irreducible k-points): 2.8 min on 32 vCPUs (AMD EPYC).", "Together these used 2.6 vCPU-hours."]}}